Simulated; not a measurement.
{"material": "amorphous Si₆₁B₃₀Zr₉ oxide", "nominal_atomic_percent": {"B": 10.53, "O": 64.91, "Si": 21.4, "Zr": 3.16}, "how_its_cells_were_made": "The learned potential PET-MAD-S 1.6 cooled 6 melts of about 99 atoms (starting temperature 3900 to 4500 K) at 110 to 120 K/ps, with its pressure corrected to DFT's, to 45% of their starting temperature, and then to 300 K in a few ps. VASP, in r²SCAN+rVV10 without spin, then relaxed each glass's atoms and volume at 0 K. Springs kept the hot anions from pairing. So fast a quench leaves more disorder than a real glass has, and the composition may really crystallise or unmix.", "cell": "Number 1 of 6. One cell's values scatter about the glass's.", "atoms_in_the_cell": {"B": 10, "O": 63, "Si": 21, "Zr": 3}, "structure": {"method": "A learned potential's quench, last relaxed in r²SCAN+rVV10 by our DFT code.", "cubic_cell_side_angstrom": 11.24, "positions_angstrom": {"B": [[6.3, 3.12, 5.18], [2.27, 9.25, 8.36], [2.88, 4.82, 9.1], [0.05, 2.18, 2.82], [0.28, 7.15, 2.85], [6.64, 10.66, 9.71], [10.17, 6.87, 1.07], [2.44, 10.54, 6.15], [8.94, 5.49, 8.26], [6.56, 0.98, 4.12]], "O": [[6.02, 2.78, 9.25], [3.22, 1.96, 8.01], [5.6, 2.57, 6.21], [8.31, 4.23, 0.65], [2.36, 9.47, 5.04], [4.63, 8.69, 10.86], [5.95, 7.58, 8.78], [3.7, 4.73, 2.93], [10.25, 4.27, 5.05], [1.51, 4.86, 4.36], [6.07, 4.98, 10.66], [1.87, 10.05, 7.34], [0.7, 4.84, 7.0], [8.85, 7.19, 1.25], [6.16, 4.93, 2.01], [9.43, 4.44, 7.52], [6.91, 2.3, 4.26], [9.94, 0.1, 10.43], [10.39, 0.05, 5.92], [6.56, 5.04, 8.05], [10.36, 3.32, 10.56], [3.85, 10.87, 6.09], [3.91, 5.24, 5.51], [3.53, 8.74, 8.45], [4.35, 6.84, 1.42], [10.06, 8.67, 10.2], [10.51, 5.75, 0.39], [2.22, 5.95, 8.7], [4.3, 9.37, 2.28], [4.2, 4.78, 8.84], [11.14, 2.41, 6.63], [7.8, 9.95, 9.68], [0.12, 1.63, 4.07], [6.15, 2.67, 0.65], [10.26, 9.45, 7.79], [6.01, 6.83, 6.29], [1.28, 8.89, 9.24], [2.28, 3.74, 9.7], [8.35, 6.64, 7.69], [8.28, 8.82, 3.3], [1.31, 7.64, 3.62], [11.08, 6.99, 8.29], [6.08, 9.24, 4.74], [7.56, 0.04, 4.05], [6.53, 8.34, 1.37], [11.01, 8.8, 5.35], [6.5, 0.52, 10.5], [1.53, 1.29, 10.03], [3.08, 2.85, 4.76], [1.76, 0.59, 5.78], [11.18, 7.66, 1.64], [1.63, 7.24, 6.35], [8.69, 9.79, 0.91], [5.58, 10.21, 8.97], [8.92, 5.4, 9.61], [6.41, 4.48, 5.03], [5.22, 0.6, 4.09], [11.17, 3.54, 2.67], [0.1, 1.42, 1.7], [8.5, 9.5, 5.81], [4.03, 1.77, 10.54], [5.34, 6.58, 3.83], [10.76, 6.1, 3.29]], "Si": [[9.53, 4.66, 10.91], [6.73, 6.62, 7.73], [6.7, 4.2, 0.7], [10.98, 8.51, 8.89], [10.04, 9.75, 6.23], [5.64, 1.88, 10.56], [10.65, 3.96, 6.58], [4.92, 8.75, 9.26], [5.44, 5.77, 5.23], [1.26, 8.24, 5.13], [2.79, 2.17, 9.55], [3.04, 4.4, 4.39], [9.13, 9.96, 10.61], [7.61, 9.7, 4.48], [4.87, 5.76, 2.5], [0.24, 1.18, 5.6], [1.12, 6.27, 7.58], [8.08, 8.53, 1.72], [5.7, 4.37, 9.21], [11.23, 4.66, 3.84], [4.93, 8.35, 1.17]], "Zr": [[3.84, 1.68, 6.17], [11.09, 1.56, 11.0], [4.41, 9.99, 4.18]]}}, "density": {"method": "The volume that VASP's r²SCAN+rVV10 gave after the learned potential's quench.", "known_error": "It was 4% from the measured density (root mean square) in 45 oxide glasses and dense films.", "g_per_cm3": 2.31}, "thermal_conductivity": {"method": "Calculated by the harmonic theory of Allen and Feldman, in r²SCAN+rVV10 without spin, by our plane-wave PAW DFT code. That relaxed the cell's atoms again at its volume, to 0.003 eV/Å, and found its force constants by perturbation theory, at 500 eV and Γ. They were interpolated to 4×4×4 wavevectors, with the long-ranged forces of the Born charges. A mode's diffusivity sums its couplings to the others by the heat flux, and we gave that sum's delta function a Gaussian's standard deviation of 1.7 meV, which is four spacings of the lower half of the modes. The modes have Bose–Einstein statistics, and the structure is frozen at every temperature. Anharmonicity, the long free paths of sound waves, any electrons' heat and a film's interfaces are left out.", "known_error": "It usually reads low, and it failed its check on films. For about 55 bulk oxide glasses at room temperature, it gave a median 0.8 of the measured value, and 0.65 to 1.1 for eight in ten. About a quarter of those were measured as diffusivities, which we multiplied by our own heat capacities. For 19 oxide and nitride films the median was 0.8 too, but that range was 0.5 to 1.6, and it predicted the changes between one laboratory's films no better than assuming none. In–Zn and In–Ga–Zn oxides read 0.45 to 0.75, and no oxide of Hf or Zr could be checked. Other temperatures are nearly unchecked, and the cold values can be much lower still, as Si₃N₄'s was at 100 K.", "at_300_k_w_per_m_k": 0.652, "along_x_y_and_z_at_300_k_w_per_m_k": [0.601, 0.718, 0.637], "by_temperature_w_per_m_k": {"100 K": 0.338, "150 K": 0.457, "200 K": 0.541, "250 K": 0.603, "300 K": 0.652, "400 K": 0.722, "500 K": 0.769, "600 K": 0.801}}, "dielectric_response": {"method": "Perturbation theory in r²SCAN+rVV10 by our DFT code, on a shifted 2×2×2 mesh, with the ions' part from the harmonic modes at Γ. One soft mode can dominate that part in a cell.", "known_error": "These weren't themselves checked against measurements. In 356 oxide cells both constants were a median 2% above those of a method in VASP, whose static constant erred by about 25% against measured oxides. That one was 1.6 to 1.8 times too high for five of nine films with much La or Zr, and only 0.4 to 0.6 of the four highest measured constants, those of Nb₂O₅, SrTa₂O₆, LaLuO₃ and a bismuth borate.", "electronic_dielectric_constant": 2.25, "static_dielectric_constant": 4.31, "mean_born_charges_e": {"B": 2.27, "O": -1.65, "Si": 3.29, "Zr": 4.04}}, "run_times": ["r²SCAN+rVV10 relaxation, perturbation theory with a field and Allen–Feldman sums in our DFT code (97 atoms): 415 s on 16 vCPUs (Intel Xeon)."]}